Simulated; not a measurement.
{"property": "structure and energy of a dislocation's core", "host": "W", "host_structure": "bcc", "dislocation": "1/2⟨111⟩ 71° mixed dislocation", "burgers_vector": "1/2⟨111⟩, 2.73 Å long", "line": "⟨111⟩", "glide_plane": "{110}", "series": "The 1/2⟨111⟩ 71° mixed dislocation by host and by form, and the dislocations of W.", "cell": "A periodic cell of 203 atoms, 2.7 Å long along the line, has two straight dislocations of opposite sign. Each lies 22 Å from the nearest other, and the cell was strained to cancel its mean normal stresses across the line, which leaves shear stresses of up to 0.7 GPa.", "method": "Plane-wave PAW DFT, at 0 K, with no vibrations or spin–orbit coupling. Every run has a cutoff of 330 eV (the middle of its fade, and below the program's default for many elements), with the DFT code's larger frozen core for W, and Gaussian smearing of 0.25 eV. PBEsol relaxed the structures, at its own lattice. The values in r²SCAN and RPBE are single points on those, scaled to each one's own volume. Each supercell's energy follows the DFT code's search for lower electronic states, magnetic ones included. Forces are under 0.005 eV/Å on a 1×1×6 k-mesh that is shifted by a quarter step. The final energies are on nine shifted meshes, of 1×1×14 in PBEsol, r²SCAN and RPBE. Their mean stands for one with 3×3 points across the line, and twice as many along it as each has.", "search": "Classical potentials, fitted to other crystals of this sort or to this one, relaxed 60 starts from elasticity, some after heating. DFT relaxed 2 of their lowest results. Only neutral cells of this period were tried.", "definition": "Energies are for each Å of one dislocation, as the mean of the two. The excess is over the same atoms in the perfect crystal, and depends on this cell. The core's energy is that less the array's anisotropic elastic energy, such that a lone dipole of width d along x has 2 E_core + 2 K ln(d/b). So it depends on the choice of b as the core's radius. The excess volume is the cell's over the crystal's for the same atoms, at the crystal's length along the line. It includes the change that would cancel the final meshes' mean normal stresses across the line, by linear elasticity.", "known_errors": "Three cores were compared with electron micrographs, within a check that failed on semiconductors. r²SCAN makes Al's Lomer core compact, as seen. In PBEsol, Ti's prismatic edge is 7% too narrow, and the partials of Al's 60° dislocation are 24% too far apart (18–36% by other fits, with 30% allowed). Energies, bond lengths and all other cores, including every bcc one, are unchecked. In 24 cores of bcc metals, a cell with about a third fewer atoms changed the core's energy by 0.02 eV/Å (4%) on average. Those tests of size had coarser k-meshes. The structure and its widths are from the relaxation's coarse mesh. In 58 tests of r²SCAN, PBEsol and RPBE on small cells, these settings gave forces within 0.5% of those at 600 eV with the default cores.", "excess_energy_eV_per_ang": {"PBEsol": 2.134, "r²SCAN": 2.205, "RPBE": 2.017}, "agreement": "They span 0.188 eV/Å, or 9% of their mean size.", "in_PBEsol": {"core_energy_eV_per_ang": 0.725, "elastic_energy_eV_per_ang": 1.409, "prefactor_K_eV_per_ang": 0.792, "excess_volume_ang3_per_ang": 2.9, "crystal": {"lattice_ang": {"a": 3.155}, "stiffness_GPa": {"C11": 545, "C12": 210, "C44": 151}}}, "structure_in_PBEsol": {"about": "z is along the line, and y normal to {110}. The atoms nearest to a core are given as element, x, y and z in Å from its middle, and Löwdin charge in e (less the cell's mean).", "cell_ang": [[37.53, 0.0, -0.46], [1.35, 31.24, 0.47], [0.0, 0.0, 2.73]], "one of the two cores": {"atoms_unlike_the_crystal's_by_common_neighbour_analysis_in_2.73_ang_of_line": {"other": 4}, "least_and_greatest_Voronoi_volume_percent_over_the_crystal's": [-5.0, 13.2], "x_ang_at_which_the_edge_component's_slip_reaches_10_25_50_75_and_90_percent": [-6.4, -2.7, 0.0, 2.5, 6.2], "atoms": ["W -1.07 -0.59 1.71 -0.06", "W 1.25 -0.57 2.60 -0.06", "W -1.49 1.81 0.20 0.01", "W 1.76 1.81 1.41 0.01", "W 0.09 -2.84 0.79 -0.01", "W -3.44 -0.43 0.87 -0.02", "W -2.37 -2.78 2.66 -0.01", "W 3.63 -0.39 0.70 -0.01", "W 2.55 -2.75 1.65 -0.01", "W 0.13 3.89 2.17 -0.01", "W -4.26 1.91 1.94 0.01", "W -2.68 4.01 1.14 0.00", "W 4.51 1.93 2.38 0.01", "W 2.94 4.02 0.46 0.01", "W -1.16 -5.05 1.72 -0.01"]}}, "run_times": ["PBEsol relaxations of a clean dipole's atoms and cell, in the DFT code, 2 runs (203 atoms): 1,454 to 1,568 s each on 16 vCPUs (AMD EPYC).", "PBEsol single point of a clean dipole, with a search for lower electronic states, in the DFT code, 9 runs (203 atoms): 35 to 43 s each on one H100.", "r²SCAN single point of a clean dipole, with a search for lower electronic states, in the DFT code, 9 runs (203 atoms): 56 to 66 s each on one H100.", "RPBE single point of a clean dipole, with a search for lower electronic states, in the DFT code, 9 runs (203 atoms): 36 to 38 s each on one H100."]}